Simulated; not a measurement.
{"step": "RuCp2* → Ru(cyclo[CCHCHCHCH])(Cp)* + H*", "covered_by": "CO*, 15 in the cell, or 8.9 a nm²", "abbreviations": {"Cp": "cyclopentadienyl, C5H5"}, "face": "Ru(10-15)", "about": "Part of a network of reactions for the thermal atomic layer deposition of Ru on itself. The slab was cut from the crystal at rev-vdW-DF2's lattice (a = 2.711, c = 4.276 Å), and is 7.2 Å thick, with its lowest 50% of atoms held. It has narrow (0001) terraces, between steps of both close-packed sorts. In rev-vdW-DF2's tests of this slab with Cl, CO and an adatom, a finer k-mesh than the energies' moved an energy of adsorption by up to 0.01 eV (0.6%), a wider cell (where the site was the same) by 0.01 eV (0.6%), and more held layers by 0.13 eV (7.0%), where the percentages are of those energies' mean size.", "method": "Plane-wave PAW DFT in our DFT code. rev-vdW-DF2 made the structures and vibrations, from starts that learned potentials proposed, and r²SCAN+rVV10, optB88-vdW and RPBE are single points on those structures. optB88-vdW is close kin to rev-vdW-DF2, so their agreement shows little. RPBE has no dispersion, so it binds large fragments too weakly, to the slab and to each other. A star marks what is adsorbed. Energies are electronic, with no zero-point energy unless they say so. PET-MAD ran with D3 dispersion. The slab is Ru100, with its lowest 50 atoms held, in a cell of 1.69 nm² by 25 Å, with a dipole correction. Its k-mesh is 2×2 shifted for structures and 2×2 shifted for energies, which are extrapolated from a Gaussian smearing of 0.2 eV. Each energy had a search for lower electronic states. rev-vdW-DF2's also tested for a magnet, and the other methods have spin only where it found one. In a bond or a structure the slab's atoms are marked (s) and the layer's (l), and z is from the slab's highest atom under the layer alone. Atoms count as bonded within 1.22 times the sum of their covalent radii plus 0.1 Å, and hollows of different stacking aren't told apart. Wavenumbers are with the slab held still, so by the reduced mass the stretch of a bond to one of its atoms is too low, by up to about half where that atom is much the lighter. The layer is held still too, so the stretch of a heavy atom's bond to one of its light atoms can be several times too low. The layer's copies are spectators, and whatever the equation names is added to them. Every structure has that same count, which stay whole on the slab but are arranged anew, and its energy is taken against the layer alone, as its own search arranged it, which needn't be the lowest way. What is added can squeeze the spectators into the rest of a small cell, which can cost more than on a wide face at this coverage. Only a metal atom that is added, bare or in a complex, may bond to spectators, and not if one of its ligands is their like. Any other bond to one counts as another species, and so as another step. Whether such a layer would form, or last at a process's temperature, isn't tested here. Each reactant and product is at its lowest found, in a cell of its own with the whole layer. But RuCp2* was sought by landing the free molecule, so a lower form may lie behind a barrier. A path may pass through such a form, and the values still count from the given one.", "the_layer_alone_in_rev-vdW-DF2": {"copies_by_their_bonds": {"C to 2 Ru": 7, "C to 1 Ru": 3, "C to 3 Ru": 3, "C to 4 Ru; O to 1 Ru": 1, "C to 3 Ru; O to 1 Ru": 1}}, "search": "The learned potential PET-MAD began 18 scans and 40 guesses with the bonds half made, tried tops in 80 further arrangements of the spectators, and refined the lowest. A further search put DFT's top on the clean face among the spectators. DFT tried only the lowest few paths, and a lower one may exist. Moves between sites, of the spectators too, are taken to be faster than the step.", "known_errors": ["Against 15 barriers of small molecules on Ru, Rh, Ir and NiAl, derived from measurements (three are those of functionals that match molecular beams, one of them RPBE), the mean absolute error was 0.41 eV (46% of the mean size) in rev-vdW-DF2, 0.50 (55%) in r²SCAN+rVV10, 0.35 (39%) in optB88-vdW and 0.16 (18%) in RPBE. On average rev-vdW-DF2 put the 7 from the gas 0.56 eV (77%) too low, the 5 splittings on the surface 0.29 eV (31%) too low and the 3 recombinations 0.28 eV (22%) too high. In rev-vdW-DF2, 29 differences between them of over 0.2 eV (0.87 on average) were 58% off, and 86% had the right sign. So rev-vdW-DF2 missed our pass mark (0.2 eV and 25%, with differences under 50% off and 85% right in sign). RPBE met it. Trends between faces are barely tested. No measured case had a halogen, a precursor or a large ligand, or was on Mo or a silicide.", "In all 26 whole reactions that were checked against tabulated enthalpies (of metal halides, carbonyls and RuO₄), all four methods put the way from the gaseous precursor to the film too far uphill, by a mean 1.6 to 1.9 eV a molecule (47% to 57% of the mean size). Their spread doesn't show this error, and how it's shared among the steps is unknown.", "That check is of clean faces. Among spectators only two values were checked, water's binding among O on Ru and CO's barrier to burning among O on Rh (with 0.44 of a layer, against the measured 0.5), and the mean absolute error was 0.18 eV (20% of the mean size) in rev-vdW-DF2, 0.33 (37%) in r²SCAN+rVV10, 0.18 (21%) in optB88-vdW and 0.27 (30%) in RPBE. These are too few for a pass.", "A lower arrangement may exist. A fragment that is no step's reactant has seldom had such a start.", "Of 161 random states and tops on covered faces, a search twice as long from another seed found one lower by over 0.1 eV for 29 (18%), by 1.12 eV at most, and only a higher one for 25. It found one for 1 of the 2 that had none.", "In 14 random cases with no spin in the narrower cells, VASP's r²SCAN+rVV10 gave the saddles' heights over their two ends within 0.008 eV of this program's on average (1.0% of their mean size), and 0.04 eV at worst."], "outcome": "The top is a saddle that was converged on DFT's forces, with a negative curvature along its mode. DFT relaxations from its two sides gave the structures before and after it. Those could stop at 0.05 eV/Å, so either may be a shelf and no true minimum.", "top_above_the_reactants_eV": {"covered": {"rev-vdW-DF2": 1.07, "r²SCAN+rVV10": 1.05, "optB88-vdW": 1.1, "RPBE": 0.99, "range": "0.11 eV, 10% of their mean size (0.05 eV without RPBE)"}}, "top_above_the_free_molecule_eV": {"covered": {"r²SCAN+rVV10": -1.28, "optB88-vdW": -0.51, "RPBE": 3.84, "signs": "differ, but only by RPBE's"}, "clean": {"rev-vdW-DF2": -3.35, "r²SCAN+rVV10": -3.7, "optB88-vdW": -3.15, "RPBE": -0.73}}, "rise_of_the_top_from_the_clean_face_eV": {"r²SCAN+rVV10": 2.42, "optB88-vdW": 2.64, "RPBE": 4.57, "signs": "agree"}, "rates": {"about": "By transition-state theory, at kT/h over the highest in free energy of the top and the two sides, with no tunnelling, diffusion or count of equivalent paths. Where two fragments meet, a constant is per site, and is to be multiplied by both coverages. The adsorbate's atoms vibrate harmonically on a rigid slab, with imaginary modes and those under 50 cm⁻¹ raised to that, which understates the entropy of what is loosely bound. They leave out the layer's own vibrations and the entropy of its arrangements. The products apart have no energy here, so no rise to them is counted.", "°C": [200, 300, 400], "forward": {"rev-vdW-DF2_zero_point_change_to_the_top_eV": -0.13, "rev-vdW-DF2_prefactor_over_the_top_at_300_°C_per_s": "1.0e+13", "log10_rate_constant_per_s": {"rev-vdW-DF2": [2.9, 4.7, 6.0], "r²SCAN+rVV10": [3.1, 4.9, 6.2], "optB88-vdW": [2.6, 4.5, 5.8], "RPBE": [3.8, 5.4, 6.6], "range": [1.2, 0.9, 0.8], "range_without_RPBE": [0.5, 0.4, 0.4]}}, "from_the_gas": {"about": "Of an ideal gas that is trapped at every collision, and then either leaves or takes this step, on 15 sites a nm². It assumes a free way to where the path begins, which may be a ready hole in the layer, so the real chance may be orders of magnitude lower.", "collisions_per_site_and_s_at_10_Pa": [5300.0, 4800.0, 4500.0], "log10_chance_per_collision_if_the_way_in_is_free": {"rev-vdW-DF2": [0.0, 0.0, 0.0], "r²SCAN+rVV10": [0.0, 0.0, 0.0], "optB88-vdW": [0.0, -0.1, -0.4], "RPBE": [-44.9, -37.9, -32.9], "range": [44.9, 37.9, 32.9], "range_without_RPBE": [0.0, 0.1, 0.4]}}}, "in_rev-vdW-DF2": {"apart": {"RuCp2*": "Ru to 5 Ru; C to 1 Ru (×7)"}, "along_the_path": {"before": {"eV_against_the_top_on_the_structures_mesh": -0.89, "parting_C18–H19_Å": 1.1, "bonded": "Ru to 5 Ru; C to 1 Ru (×7)"}, "top": {"eV_against_the_top_on_the_structures_mesh": 0.0, "parting_C18–H19_Å": 1.53, "bonded": "Ru to 5 Ru; C to 1 Ru (×6); C to 2 Ru; H to 1 Ru"}, "after": {"eV_against_the_top_on_the_structures_mesh": -0.56, "parting_C18–H19_Å": 2.54, "bonded": "Ru to 5 Ru; C to 1 Ru (×6); C to 2 Ru; H to 2 Ru"}}, "at_the_top": {"bonds_to_the_slab_Å": {"Ru1–Ru(s)": [2.53, 2.55, 2.6, 2.73, 2.77], "C2–Ru(s)": [2.21], "C4–Ru(s)": [2.46], "C6–Ru(s)": [2.14], "C8–Ru(s)": [2.46], "C10–Ru(s)": [2.24], "C16–Ru(s)": [2.25], "C18–Ru(s)": [2.08, 2.1], "H19–Ru(s)": [1.62]}, "own_bonds_Å": {"Ru1–C2": 2.27, "Ru1–H3": 1.94, "C2–C4": 1.47, "C4–C6": 1.45, "C6–C8": 1.44, "C2–C10": 1.48, "C8–C10": 1.42, "Ru1–C12": 2.2, "C12–C14": 1.44, "C14–C16": 1.43, "C16–C18": 1.45, "Ru1–C20": 2.33, "C12–C20": 1.44, "C18–C20": 1.47}, "bader_charge_e": -0.08, "bader_charges_e": {"Ru1": 0.28, "C2": -0.23, "C4": -0.14, "C6": -0.11, "C8": -0.07, "C10": -0.1, "C12": -0.13, "C14": -0.06, "C16": -0.1, "C18": -0.27, "C20": -0.09}, "work_function_eV": {"the_layer_alone": 6.63, "with_it": 5.57}, "wavenumbers_cm-1": "862i 79 87 123 135 160 179 207 215 228 246 271 279 304 332 385 542 572 590 620 750 763 778 780 781 787 792 825 832 840 855 876 904 932 961 974 985 1005 1030 1033 1056 1065 1080 1161 1188 1240 1244 1288 1301 1343 1349 1359 1379 1994 2557 3097 3122 3127 3151 3160 3161 3164 3233", "to_the_nearest_spectators_Å": ["H19–C(l) 2.06", "H5–O(l) 2.13", "H21–O(l) 2.17"], "structure_Å": "Ru1 0.00 0.00 0.71; C2 -2.10 0.52 1.39; H3 -1.19 0.90 1.95; C4 -3.14 1.56 1.37; H5 -2.88 2.60 1.54; C6 -4.37 0.98 1.87; H7 -5.11 1.53 2.44; C8 -4.12 -0.42 2.12; H9 -4.82 -1.08 2.62; C10 -2.75 -0.71 1.88; H11 -2.21 -1.48 2.40; C12 0.82 -0.36 2.72; H13 0.01 -0.46 3.44; C14 1.75 0.74 2.70; H15 1.61 1.70 3.20; C16 2.96 0.32 2.06; H17 3.92 0.80 2.18; C18 2.75 -1.02 1.53; H19 4.23 -1.36 1.40; C20 1.39 -1.41 1.93; H21 1.05 -2.44 1.90; Ru(s) 0.43 0.63 -1.77; Ru(s) -0.87 -1.69 -0.98; Ru(s) -2.15 0.71 -0.82; Ru(s) 2.38 0.20 -0.12; Ru(s) 1.02 2.46 -0.04; Ru(s) -4.89 0.84 -0.21; Ru(s) -3.62 -1.52 -0.02; Ru(s) 3.74 -2.19 0.11; C(l) 4.90 -3.30 1.49; O(l) -3.86 4.47 1.84; O(l) -0.80 -3.29 2.63"}}, "notes": ["The two faces' tops are bound in unlike ways, so their difference includes a change of path.", "Where a top lies below the reactants or the products, the barrier is only the rise to the higher of those.", "In RPBE the reactant lies above the free molecule at this structure, so barriers and rates from that state mean little there."], "doubts": ["The barrier to getting through the layer from the gas has no estimate here, and may be what limits this step.", "Some of these results are doubtful; see the notes after them."], "notes_on_the_results": {"doubts": ["RuCp2* has a ring that lies on the surface, and holds its Ru by only one carbon, so it's well on the way to splitting.", "In rev-vdW-DF2 1 of 2 starts of RuCp2* on the clean face didn't stay as they were. The lowest of those became Ru(Cp)* + (Cp)*, 1.53 eV below the given state, which may be short-lived."]}, "run_times": ["a search for a fragment's layers with the learned potential PET-MAD (170 atoms): 7,143 s on 16 vCPUs (AMD EPYC).", "anneals by molecular dynamics, and relaxations with a learned potential, and not DFT (130 atoms): 87 s on one shared H100.", "relaxations with a learned potential, and not DFT (130 atoms): 2 s on one shared H100.", "rev-vdW-DF2 relaxation of a slab in our DFT code, 4 runs (130 atoms): 490 to 1,223 s each on 16 vCPUs (Intel Xeon).", "rev-vdW-DF2 single point on a slab in our DFT code, with a search for lower electronic states, 3 runs (130 to 151 atoms): 95 to 964 s each on 16 vCPUs (AMD EPYC, Intel Xeon).", "a search for a fragment's poses with the learned potential PET-MAD (121 atoms): 1,152 s on 16 vCPUs (AMD EPYC).", "a search for a step's saddles with the learned potential PET-MAD, 3 runs (121 to 151 atoms): 624 to 2,632 s each on 16 vCPUs (AMD EPYC, Intel Xeon).", "a search for a fragment's poses among spectators with the learned potential PET-MAD (151 atoms): 1,922 s on 16 vCPUs (AMD EPYC).", "rev-vdW-DF2 search for a saddle and its ends in our DFT code, with the learned potential PET-MAD choosing the steps, 2 runs (151 atoms): 1,937 to 6,664 s each on 16 vCPUs (Intel Xeon).", "r²SCAN+rVV10 single point on a slab in our DFT code, with a search for lower electronic states, 2 runs (130 to 151 atoms): 359 to 406 s each on 16 vCPUs (AMD EPYC, Intel Xeon).", "optB88-vdW single point on a slab in our DFT code, with a search for lower electronic states, 2 runs (130 to 151 atoms): 94 to 232 s each on 16 vCPUs (AMD EPYC, Intel Xeon).", "RPBE single point on a slab in our DFT code, with a search for lower electronic states, 2 runs (130 to 151 atoms): 64 to 89 s each on 16 vCPUs (AMD EPYC, Intel Xeon).", "rev-vdW-DF2 force constants of an adsorbate by finite differences in our DFT code, 4 runs (151 atoms): 1,412 to 3,511 s each on 16 vCPUs (AMD EPYC, Intel Xeon)."]}